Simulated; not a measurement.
{"formula": "YbCrF6", "space_group": "R-3", "property": "refractive index and optical absorption", "method": {"name": "r²SCAN+U by independent particles, moved to HSE06's gap, without excitons, local fields, phonons or spin–orbit coupling", "program": "dft", "known_error": "We have no test on compounds of ytterbium, and in our tests on 54 other crystals with direct gaps over 1.2 eV, it missed the refractive index measured below the gap by 3% on average."}, "notes": ["Spin–orbit coupling, which is left out, splits a partly filled f shell, and may change the gap and this spectrum markedly.", "The onsets share the error of HSE06's gap. In our tests on 44 magnetic insulators of 3d metals, HSE06 missed the measured gap, mostly an edge of absorption, by 0.7 eV on average, and was usually too wide.", "Coordinates of k are in the reciprocal axes of the conventional cell.", "The remaining notes are on the crystal's structure and ground state.", "r²SCAN binds trivalent Yb too weakly, by about 0.6 eV for each Yb atom beyond its usual error, and divalent YbCl₂ by 0.4, in our tests against measurement. It also puts Yb's filled 4f levels too high, which narrows the gap of a compound of divalent Yb or closes it.", "Beside the open 4f shell of trivalent Ce, Eu or Yb, the gap in r²SCAN+U usually opens at the 4f levels, and was 4 to 8 times too narrow in our tests on five oxides.", "r²SCAN+U can choose the wrong magnetic order, or give one to a crystal that really has none."], "caution": "Some of these results are doubtful; see the notes after them.", "structure": {"cell": {"a": 5.333, "c": 14.152}, "sites": [["Yb", "3a", 0, 0, 0], ["Cr", "3b", 0, 0, 0.5], ["F", "18f", 0.0222, 0.4011, 0.2451]], "relaxed_in": "r²SCAN+U (U = 1 eV on Cr)", "starting_structure": "a guess, made by putting other elements into another crystal's structure, and relaxing or resizing it with learned potentials"}, "values": {"refractive_index_at_long_wavelengths": 1.47, "electronic_permittivity": 2.15, "refractive_index_at_589_nm": 1.48, "refractive_index_at_589_nm_by_polarisation": {"across c": 1.47, "along c": 1.49}, "birefringence_at_long_wavelengths": 0.028, "birefringence_at_589_nm": 0.035, "abbe_number": 57, "onset_of_direct_absorption_at_1_per_μm_eV": 4.69, "onset_above_band_gap_eV": 0.03, "onset_of_direct_absorption_at_10_per_μm_eV": 4.7, "direct_absorption_at_589_nm_per_μm": 0, "efficiency_of_an_ideal_solar_cell_0.5_μm_thick_by_direct_absorption_percent": 0.0}, "ground_state": {"method": "r²SCAN+U", "program": "dft", "energy_above_hull_meV_per_atom": 26, "magnetic_order": "ferrimagnetic", "kind_of_order_is_decided_in_this_method": false}, "notes_on_the_results": {"notes": ["The shift to HSE06's gap, of 3.89 eV, is probably set by d or f levels. It would then be false for the other transitions, and this spectrum far from the real one.", "Every transition is moved up by 3.89 eV, which makes the least direct gap 4.69 eV, as in HSE06. The band gap in HSE06 is 4.66 eV, and without phonons nothing is absorbed between the two.", "The transition across r²SCAN+U's least direct gap, at the zone-boundary point k = (0, 0, 1.5), is forbidden or nearly so: its Kane energy 2|p|²/m is under 0.01 eV. No transition at that point up to 3.0 eV higher has a mean Kane energy of 1 eV. But absorption is strong just above that gap, so the transition across the least direct gap doesn't describe the edge.", "Up to 12 eV, the mean ε₂, smoothed by 0.1 eV, has peaks of 1.3 at 4.8 eV, 0.23 at 8.5 eV and 0.41 at 9.4 eV.", "The shift exceeds the gap that it corrects, so the strength of the absorption near the edge is uncertain. Where that absorption is strong, the index is uncertain too, even at long wavelengths. In a magnet one shift for all transitions is crude, and those within an ion's own shell, which colour many such crystals, are missing. Its magnetic order, with its orbitals, has less symmetry than the given structure, and so adds to any difference between polarisations. Domains, or warmth, would average that part out. r²SCAN+U misplaces the f levels of Yb, so the transitions from or to them are unreliable.", "The order of its spins splits polarisations that the given structure makes alike, so the spread of the onsets is unsure, and the birefringence may owe something to that order.", "The remaining notes are on the crystal's structure and ground state.", "The magnetic order is undecided, since the runs disagree on how the lowest states rank.", "In its magnetic order, a distortion strains the crystal by up to 1.1% and shifts atoms by up to 0.02 Å, which is averaged out in the structure that is given."]}, "run_times": {"this_property": ["HSE06 single point with band energies (8 atoms, 4×4×4 k-mesh, bands at 6 k-points, spin-polarised): 2.9 min on 16 vCPUs (AMD EPYC).", "r²SCAN+U single point with independent-particle optics, 2 runs (8 atoms, 7×7×7 k-mesh, spin-polarised): 7.4 min (1 k-point for the optics, 22 empty bands) and 11 min (36 empty bands, k·p interpolation between the k-points) on 16 vCPUs (Intel Xeon).", "Together these used 5.6 vCPU-hours."]}}